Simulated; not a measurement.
{"formula": "ZrSiS", "space_group": "P4/nmm", "property": "the elastic constants, and the bulk, shear and Young's moduli, in a hybrid", "method": {"name": "small strains in a hybrid, starting from the crystal as relaxed in r²SCAN0", "program": "dft", "run_in": "r²SCAN0", "as_run": ["The DFT code strained the relaxed crystal in r²SCAN0. Its stresses aren't corrected for its coarse k-mesh, since r²SCAN may not hold this insulator's state."], "in_general": "The crystal is strained slightly along each independent direction, in the hybrid that relaxed it and its own magnetic order. Each cell's atoms are relaxed on a coarse k-mesh, and r²SCAN's change of stress on a fine one corrects for that, except in a magnetic or correlated insulator, or where a strain nearly closes r²SCAN's gap. The moduli are Hill's means at 0 K. The DFT code relaxes the crystal and each strained cell's atoms, and gives the stresses. Our own scripts combine them and fit the constants."}, "caution": "Some of these results are doubtful; see the notes after them.", "structure": {"origin_choice": 2, "cell": {"a": 3.546, "c": 8.046}, "sites": [["Zr", "2c", 0.25, 0.25, 0.2694], ["Si", "2a", 0.75, 0.25, 0], ["S", "2c", 0.25, 0.25, 0.6224]], "relaxed_in": "r²SCAN0", "starting_structure": "a measured one from the Crystallography Open Database"}, "values": {"bulk_modulus_in_GPa": 143, "shear_modulus_in_GPa": 105, "Young's_modulus_in_GPa": 253}, "notes_on_the_results": {"notes": ["The DFT code strained the relaxed crystal in r²SCAN0. Its stresses aren't corrected for its coarse k-mesh, since r²SCAN may not hold this insulator's state.", "Elastic constants in GPa (atoms relaxed under strains of about 1%, x along a and y in the plane of a and b): C₁₁ = 299, C₁₂ = 69.6, C₁₃ = 78.4, C₃₃ = 243, C₄₄ = 98.0, C₆₆ = 129.", "A polycrystal, by Hill's mean: bulk modulus 143 GPa, shear modulus 105 GPa, Young's modulus 253 GPa, Poisson's ratio 0.21."]}, "run_times": {"this_calculation": ["r²SCAN0 relaxation in a fixed cell for the elastic constants, 5 runs (6 atoms, 147 k-points): from 49 s (1 step) to 2.7 min (4 steps) on 16 vCPUs (AMD EPYC), summing to 8.8 min."]}}